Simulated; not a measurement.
{"formula": "TiTaO4", "space_group": "Cmmm", "property": "magnetic ordering temperature, exchange couplings and magnons", "method": {"name": "r²SCAN+U (U = 1.4 eV on Ti) fit to collinear orders' energies, with a classical Monte Carlo", "program": "The DFT code and UppASD 6.0.2", "known_error": "On oxides and fluorides with a U it was mostly too low, and came within a quarter of the measured ordering temperature for 7 of 9 in our first test but only 1 of 11 in a second, where it gave 0.1 to 2 times the measured one, and it was far too high for a ferromagnetic iodide."}, "notes": ["These values belong to the calculated collinear order, which may well not be the real one, and another order would have others.", "The couplings are from the energies of collinear orders, with the relaxed crystal held. 26 runs were made, in cells of up to 24 atoms. The k-meshes have 72 to 144 points.", "The Curie–Weiss temperature is much rougher than an ordering temperature, and can have the wrong sign where couplings compete.", "A coupling's neighbours are the number of such pairs that an atom of its first site has, on average.", "With the same couplings, quantum spins S would have mean-field and Curie–Weiss temperatures (S + 1)/S times as large as these classical ones.", "With a U the couplings and magnons may still be too strong. Classical spins order too low, which can hide that in the temperature.", "The values leave out spin–orbit coupling.", "The remaining notes are on the crystal's structure and ground state.", "r²SCAN+U can choose the wrong magnetic order, or give one to a crystal that really has none.", "A U can give moments to a compound with one d electron that really has none, as it does the metal SrVO₃, and VO₂, whose ions really pair."], "caution": "Some of these results are doubtful; see the notes after them.", "structure": {"cell": {"a": 6.553, "b": 6.788, "c": 3.091}, "sites": [["Ti", "2a", 0, 0, 0], ["Ta", "2c", 0.5, 0, 0.5], ["O", "4h", 0.1991, 0, 0.5], ["O", "4i", 0, 0.3118, 0]], "relaxed_in": "r²SCAN+U (U = 1.4 eV on Ti)", "starting_structure": "a calculated one from the Alexandria database"}, "values": {"neel_temperature_K": 29, "mean_field_temperature_K": 77, "curie_weiss_temperature_K": -83, "model_keeps_the_order": null, "magnon_bandwidth_meV": null, "mean_spins_with_what_they_induce_μB": {"Ti": 1.0}, "chief_couplings": [{"pair": "Ti–Ti", "distance_Å": 3.09, "neighbours": 2, "spins": "opposed", "J_meV": -9.2}, {"pair": "Ti–Ti", "distance_Å": 4.72, "neighbours": 4, "spins": "opposed", "J_meV": -0.6}, {"pair": "Ti–Ti", "distance_Å": 5.64, "neighbours": 8, "spins": "parallel", "J_meV": 0.23}, {"pair": "Ti–Ti", "distance_Å": 6.18, "neighbours": 2, "spins": "parallel", "J_meV": -0.7}, {"pair": "Ti–Ti", "distance_Å": 6.55, "neighbours": 2, "spins": "parallel", "J_meV": -0.7}]}, "ground_state": {"method": "r²SCAN+U", "program": "dft", "energy_above_hull_meV_per_atom": 45, "magnetic_order": "antiferromagnetic"}, "notes_on_the_results": {"notes": ["They are fitted to E = −Σ J e·e over pairs of unit vectors, so a positive J favours parallel spins. There are 7 couplings, out to 7.2 Å, which take in those of longer bonds. Of the couplings, 2 are too small to tell from none, and taken as none. The fit misses the energies by 0.58 meV per spin, where those energies span 21 meV per spin. So large a misfit could hide weak couplings that matter, so the results are rough.", "All of one atom's couplings add up to: Ti +19.8 meV. In such a sum each counts as positive where it favours this order. In the model, parallel spins lie 21 meV per spin above this order, with the structure held.", "Cooled in UppASD, the model ends in a spiral or canted state, 0.09 meV per spin below this order. That gain is 0.9% of the cooled state's energy. In that state the Ti–Ti pairs at 4.72 Å that are opposed in this order have a mean cosine of −0.71, and the Ti–Ti pairs at 6.55 Å that are parallel in this order have a mean cosine of 0.00. The gain is under twice what the fit misses its own energies by, so it doesn't show which state is really lower.", "In a classical Monte Carlo (UppASD) the cooled state orders at 29 K, against 77 K in mean field. That state isn't the collinear order that was calculated, but is nearly level with it and has no net moment either, so its temperatures are taken for the crystal's.", "The remaining notes are on the crystal's structure and ground state.", "The crystal lies 45 meV per atom above another structure of this formula, one from the Materials Project in space group I4_1md."]}, "run_times": {"this_property": ["r²SCAN+U single point, 10 runs (12 atoms, spin-polarised): from 12 s (5×5×5 k-mesh) to 27 s (140 k-points) on 4 vCPUs (AMD EPYC), summing to 3.5 min.", "r²SCAN+U single point, 16 runs (24 atoms, spin-polarised): from 8 s (72 k-points) to 34 s (75 k-points) on 16 vCPUs (AMD EPYC), summing to 4.2 min.", "UppASD, classical Heisenberg Monte Carlo temperature scan with the model's ground state (2 spins and 18 couplings per cell, supercells of some thousands of spins): 11 s on 16 vCPUs (Intel Xeon).", "Together these used 84 vCPU-minutes."]}}